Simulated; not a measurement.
{"property": "hyperfine couplings of a paramagnetic defect, as ESR and ENDOR would see them", "host": "rutile SnO₂", "formula": "SnO2", "defect": "Cr on a site of Sn", "symbol": "Cr_Sn", "charge": 0, "spin_S": "1", "method": "Every coupling is calculated by DFT, and not measured, in the plane-wave PAW program VASP 6.6.1 (a patched build), with the tensors as in Szász, Hornos, Marsman and Gali (Phys. Rev. B 88, 075202). Each is under its method's name: the screened hybrid HSE06; DD-PBE0, an unscreened hybrid with a share of 1/ε∞ = 0.243 of exact exchange (with ε∞ from r²SCAN in our DFT code); the meta-GGA r²SCAN; or the GGA PBEsol. With less exact exchange a trapped carrier tends to spread further. The cell has 120 sites, on r²SCAN's lattice from our DFT code, with the Γ point alone, a cutoff of 400 eV and the PAW files Cr_pv, O and Sn_d_GW. The starting structure and the spin came from an earlier search over sites, shapes and spins, in r²SCAN and HSE06 in our DFT code. HSE06 relaxed it at that spin, aiming at forces under 0.05 eV/Å. Each method was then made self-consistent at that one structure and spin, from HSE06's orbitals. The contact term includes VASP's perturbative term for the core's polarisation at Cr and O, which VASP finds with a GGA's potential in every method. It leaves out the frozen core's polarisation at Sn. No zero-field splitting is given, since this method can't give one for spins on heavier atoms or on separate anions. The calculation is scalar-relativistic, with no spin–orbit coupling, and so has no g shift and no orbital term. It has no vibrations either. Nuclear spins, moments and abundances are from EasySpin's table, after Stone (IAEA INDC(NDS)-0658 and 0650).", "lab_check": "For transition-metal guests' own nuclei, the method missed its check against 28 measured couplings: HSE06's median error in a coupling's size was 39%, with 8 within 30%. DD-PBE0's was 39%, r²SCAN's 51% and PBEsol's 48%. Even the 16 d³ and d⁵ ions of V to Fe, which have little orbital moment, were all too small in size in HSE06, by 30 to 57%. The 5 d⁷ and d⁸ ions of Co, Ni and Cu, whose orbital term is left out, were all too large, by 15 to 216%. For nuclei other than transition-metal guests' own, the method passed its check against 73 measured couplings of 45 centres: HSE06's median error in a coupling's size was 7%, with 65 within 30%. DD-PBE0's was 7%, r²SCAN's 10% and PBEsol's 19%. HSE06's median error in 16 measured quadrupole couplings' sizes was 8%, and 58 of 71 centres had the point group of their source's model. Signs weren't checked, and many of the measured values were read from abstracts or from others' tables. Another 8 measured centres have no finished calculation.", "known_error": "In tests in HSE06 on a few centres, the largest coupling of the atom with the most spin changed by up to 7% in a cell twice as large (5 centres, in SiC, AlN, Si₃N₄ and HfO₂), by up to 3% with a higher cutoff and finer grids (9 centres), and by under 1% when relaxed further (10). In the first two of those tests, weaker couplings changed by up to 11% and 6%. All of those were at the Γ point. For five more centres in smaller cells of InGaZnO₄, In₂O₃ and ZnO, three of them at a mean-value point, the higher cutoff and finer grids changed none by over 4%. In narrower gaps the spin reaches further, and the errors are larger: for Se⁺ in Si, in PBEsol, 512 sites on a mesh changed the nearest Si's coupling by about 20%, and a weaker one by over a factor of two. Each PAW file was tested on a few small radicals or free ions, against all-electron X2C in PySCF in the same functional, with the coupling's operator by our own code. Each isotope below has VASP's error in a for the worst test with s-like spin, and for the worst with pure p or d spin, whose a comes from polarisation alone, where there was such a test. Those errors are percentages of the all-electron HSE06 value, and a positive one lies on the side away from zero. With p or d spin, much of r²SCAN's and PBEsol's difference from HSE06 in a is this error in the core's treatment, so b and the atoms' spins compare the functionals more fairly. The field gradients weren't tested in that way. Quadrupole couplings of B, Zn, Ga, Ge and In may be somewhat off. Searching 47 defects again, with three times the random moves, found a state that was over 0.1 eV lower at 5 of their 154 stable charges (3%), all in oxides.", "definitions": "Couplings are for H = S·A·I, with the state's whole spin S, and include the sign of the isotope's magnetic moment. The isotropic part a is the contact term. The axial part b is half of the dipolar principal value of largest size, so an axial tensor has a + 2b along its axis and a − b across it. At g = 2, 28.0 MHz splits a line by 1 mT. Vzz is the electric field gradient's principal value of largest size, and η is |Vxx − Vyy|/|Vzz|. In the methods other than HSE06, b and Vzz are from the principal values whose axes lie nearest to HSE06's. An atom's spin is the net spin, in electrons, of all the space that is nearer to it than to any other atom, so a vacancy's is shared among its neighbours. The parts by angular momentum are those within its PAW sphere, which misses much of a diffuse orbital and can take in some of a neighbour's. Places are in Å from the defect's middle. They and the axes are in the Cartesian frame of the primitive cell below. A small v is a vacancy.", "notes": ["For Cr in r²SCAN we replaced the core term by that atom's d spin times the ratio of the two in the other methods. ", "Spin lies in the d shell of Cr. Except in high-spin d⁵ and octahedral d³, the missing orbital term can change its couplings by up to a factor of three, or even their sign."], "structure_in_HSE06": {"in_words": "One Cr lies on a 6-fold site of Sn, with 6 O at 1.93 to 1.96 Å.", "atoms_as_element_x_y_z_spin": ["Cr 0.00 0.00 0.00 2.05", "O -1.37 -1.36 0.00 -0.04", "O 1.37 1.37 0.00 -0.04", "O 0.89 -0.89 -1.50 0.00", "O -0.89 0.89 1.50 0.00", "O -0.89 0.89 -1.50 0.00", "O 0.89 -0.89 1.50 0.00"]}, "spin_on_all_atoms_by_element": {"HSE06": {"Cr": 2.05, "O": -0.08, "Sn": 0.03}, "DD-PBE0": {"Cr": 2.04, "O": -0.07, "Sn": 0.03}, "r²SCAN": {"Cr": 2.04, "O": -0.07, "Sn": 0.04}, "PBEsol": {"Cr": 1.95, "O": 0.0, "Sn": 0.05}}, "isotopes": {"⁵³Cr": {"I": "3/2", "γ/2π_MHz/T": -2.411, "Q_barn": -0.15, "natural_abundance_percent": 9.501, "tests_on_radicals": {"with pure d spin": {"all_electron_a_in_HSE06_MHz": 62.9, "VASP's_error_percent": {"HSE06": 1, "r²SCAN": 27, "PBEsol": 7}}}}, "¹¹⁹Sn": {"I": "1/2", "γ/2π_MHz/T": -15.966, "natural_abundance_percent": 8.59, "tests_on_radicals": {"with s-like spin": {"all_electron_a_in_HSE06_MHz": -4108, "VASP's_error_percent": {"HSE06": -2, "r²SCAN": -3, "PBEsol": 4}}, "with pure p spin": {"all_electron_a_in_HSE06_MHz": -1134, "VASP's_error_percent": {"HSE06": -9, "r²SCAN": -22, "PBEsol": 8}}, "VASP's_error_in_b_in_HSE06_percent": 0}}, "¹⁷O": {"I": "5/2", "γ/2π_MHz/T": -5.774, "Q_barn": -0.0256, "natural_abundance_percent": 0.038, "tests_on_radicals": {"with s-like spin": {"all_electron_a_in_HSE06_MHz": -275, "VASP's_error_percent": {"HSE06": 3, "r²SCAN": 15, "PBEsol": 6}}, "with pure p spin": {"all_electron_a_in_HSE06_MHz": -58.8, "VASP's_error_percent": {"HSE06": 5, "r²SCAN": 69, "PBEsol": 19}}, "VASP's_error_in_b_in_HSE06_percent": 2}}}, "about_the_shells": "No symmetry was imposed on the runs. The approximate point group has those of the crystal's operations that keep the nearby atoms within 0.07 Å (0.2 Å in a flexible network, if its bonds match), and the main spins and their couplings within 15%, in HSE06 or on a mesh if one was run. Spins and tensors are averaged over it, since the supercell and its k-point often have less symmetry than the defect. Where they split like nuclei by more than that, the group found is too low. A shell is the nuclei of one element that lie about as far from the defect's middle and whose principal values match within about 5% of the largest, by symmetry or by chance. Its values are their mean, and its place, neighbours and axis are those of one of them. Only the defect's own atoms, those with the most spin and the most strongly coupled are given, and none that lies nearly as close to the defect's image in the next cell. The values are for one frozen structure, whose spin can be gathered on fewer atoms than ESR finds. A real centre that hops or tunnels between like distortions shows their average, and one on another of the host's sites may differ.", "approximate_point_group": "D2h", "shells": [{"nucleus": "⁵³Cr", "count": 1, "role": "the defect's own and the one with the most spin in HSE06", "place_Å": "0.00 0.00 0.00", "neighbours": "6 O at 1.93 to 1.96 Å", "spin_on_each_atom": {"HSE06": 2.049, "DD-PBE0": 2.042, "r²SCAN": 2.037, "PBEsol": 1.954}, "spin_in_its_sphere_in_HSE06": {"s": 0.02, "p": 0.023, "d": 2.026}, "isotropic_a_MHz": {"HSE06": 29.3, "DD-PBE0": 29.4, "r²SCAN": 24.0, "PBEsol": 27.0}, "core's_part_of_a_in_HSE06_MHz": 59.7, "axial_b_MHz": {"HSE06": -9.5, "DD-PBE0": -9.52, "r²SCAN": -8.36, "PBEsol": -8.92}, "principal_values_in_HSE06_MHz": [41.6, 36.0, 10.3], "axis_of_b_in_HSE06": "0.00 0.00 1.00", "quadrupole_coupling_eQVzz/h_MHz": {"HSE06": 36.6, "DD-PBE0": 36.6, "r²SCAN": 32.2, "PBEsol": 31.3}, "η_in_HSE06": 0.26}, {"nucleus": "¹¹⁹Sn", "count": 2, "place_Å": "0.00 0.00 3.16", "from_the_nearest_atom_with_the_most_spin_Å": 3.16, "neighbours": "6 O at 2.05 to 2.08 Å", "spin_on_each_atom": {"HSE06": 0.007, "DD-PBE0": 0.007, "r²SCAN": 0.009, "PBEsol": 0.012}, "spin_in_its_sphere_in_HSE06": {"s": 0.007, "p": 0.004, "d": 0.001}, "isotropic_a_MHz": {"HSE06": -174, "DD-PBE0": -175, "r²SCAN": -245, "PBEsol": -317}, "axial_b_MHz": {"HSE06": -4.19, "DD-PBE0": -4.22, "r²SCAN": -4.11, "PBEsol": -4.55}, "principal_values_in_HSE06_MHz": [-182, -170, -169], "axis_of_b_in_HSE06": "0.00 0.00 1.00"}, {"nucleus": "¹¹⁹Sn", "count": 4, "place_Å": "2.35 2.34 -1.59", "from_the_nearest_atom_with_the_most_spin_Å": 3.68, "neighbours": "6 O at 2.05 to 2.11 Å", "spin_on_each_atom": {"HSE06": 0.002, "DD-PBE0": 0.002, "r²SCAN": 0.003, "PBEsol": 0.003}, "spin_in_its_sphere_in_HSE06": {"s": 0.001, "p": 0.002}, "isotropic_a_MHz": {"HSE06": -29.4, "DD-PBE0": -29.3, "r²SCAN": -44.1, "PBEsol": -56.2}, "axial_b_MHz": {"HSE06": -1.94, "DD-PBE0": -1.94, "r²SCAN": -2.12, "PBEsol": -2.19}, "principal_values_in_HSE06_MHz": [-33.3, -27.5, -27.4], "axis_of_b_in_HSE06": "0.59 0.59 -0.55"}, {"nucleus": "¹¹⁹Sn", "count": 4, "place_Å": "2.35 -2.36 1.59", "from_the_nearest_atom_with_the_most_spin_Å": 3.69, "neighbours": "6 O at 2.06 to 2.08 Å", "spin_on_each_atom": {"HSE06": 0.001, "DD-PBE0": 0.001, "r²SCAN": 0.002, "PBEsol": 0.002}, "spin_in_its_sphere_in_HSE06": {"s": 0.001, "p": 0.001}, "isotropic_a_MHz": {"HSE06": -27.1, "DD-PBE0": -27.0, "r²SCAN": -36.2, "PBEsol": -40.3}, "axial_b_MHz": {"HSE06": -1.16, "DD-PBE0": -1.17, "r²SCAN": -1.28, "PBEsol": -1.4}, "principal_values_in_HSE06_MHz": [-29.4, -26.1, -25.8], "axis_of_b_in_HSE06": "0.66 -0.66 0.36"}, {"nucleus": "¹⁷O", "count": 2, "place_Å": "1.37 1.37 0.00", "from_the_nearest_atom_with_the_most_spin_Å": 1.93, "neighbours": "1 Cr at 1.93 Å and 2 Sn at 2.11 Å", "spin_on_each_atom": {"HSE06": -0.045, "DD-PBE0": -0.044, "r²SCAN": -0.047, "PBEsol": -0.035}, "spin_in_its_sphere_in_HSE06": {"s": -0.002, "p": -0.049}, "isotropic_a_MHz": {"HSE06": 5.27, "DD-PBE0": 5.19, "r²SCAN": 4.68, "PBEsol": 3.75}, "core's_part_of_a_in_HSE06_MHz": -3.92, "axial_b_MHz": {"HSE06": 3.05, "DD-PBE0": 3.03, "r²SCAN": 3.43, "PBEsol": 2.73}, "principal_values_in_HSE06_MHz": [11.4, 4.48, -0.03], "axis_of_b_in_HSE06": "0.71 -0.71 0.00", "quadrupole_coupling_eQVzz/h_MHz": {"HSE06": 4.82, "DD-PBE0": 4.8, "r²SCAN": 4.43, "PBEsol": 4.5}, "η_in_HSE06": 0.34}, {"nucleus": "¹⁷O", "count": 4, "place_Å": "0.89 -0.89 1.50", "from_the_nearest_atom_with_the_most_spin_Å": 1.96, "neighbours": "1 Cr at 1.96 Å and 2 Sn at 2.08 Å", "spin_on_each_atom": {"HSE06": 0.0, "DD-PBE0": 0.001, "r²SCAN": 0.003, "PBEsol": 0.011}, "spin_in_its_sphere_in_HSE06": {"s": -0.001, "p": -0.013}, "isotropic_a_MHz": {"HSE06": 2.52, "DD-PBE0": 2.46, "r²SCAN": 0.63, "PBEsol": 1.89}, "core's_part_of_a_in_HSE06_MHz": -0.91, "axial_b_MHz": {"HSE06": 1.83, "DD-PBE0": 1.8, "r²SCAN": 1.25, "PBEsol": 1.51}, "principal_values_in_HSE06_MHz": [6.19, 1.01, 0.38], "axis_of_b_in_HSE06": "0.37 -0.37 0.85", "quadrupole_coupling_eQVzz/h_MHz": {"HSE06": 5.99, "DD-PBE0": 5.96, "r²SCAN": 5.57, "PBEsol": 5.51}, "η_in_HSE06": 0.15}, {"nucleus": "¹⁷O", "count": 4, "place_Å": "1.45 1.45 3.20", "from_the_nearest_atom_with_the_most_spin_Å": 3.8, "neighbours": "3 Sn at 2.05 to 2.07 Å", "spin_on_each_atom": {"HSE06": 0.004, "DD-PBE0": 0.004, "r²SCAN": 0.004, "PBEsol": 0.006}, "spin_in_its_sphere_in_HSE06": {"s": 0.001, "p": 0.003}, "isotropic_a_MHz": {"HSE06": -2.14, "DD-PBE0": -2.16, "r²SCAN": -2.78, "PBEsol": -3.79}, "core's_part_of_a_in_HSE06_MHz": 0.22, "axial_b_MHz": {"HSE06": -0.34, "DD-PBE0": -0.35, "r²SCAN": -0.37, "PBEsol": -0.41}, "principal_values_in_HSE06_MHz": [-2.83, -2.05, -1.55], "axis_of_b_in_HSE06": "0.55 0.55 0.63", "quadrupole_coupling_eQVzz/h_MHz": {"HSE06": 6.56, "DD-PBE0": 6.54, "r²SCAN": 6.28, "PBEsol": 6.43}, "η_in_HSE06": 0.11}, {"nucleus": "¹⁷O", "count": 4, "place_Å": "1.47 -3.32 0.00", "from_the_nearest_atom_with_the_most_spin_Å": 3.63, "neighbours": "3 Sn at 2.05 to 2.06 Å", "spin_on_each_atom": {"HSE06": 0.0, "DD-PBE0": 0.0, "r²SCAN": -0.001, "PBEsol": 0.0}, "isotropic_a_MHz": {"HSE06": -0.24, "DD-PBE0": -0.24, "r²SCAN": -0.25, "PBEsol": -0.29}, "core's_part_of_a_in_HSE06_MHz": -0.03, "axial_b_MHz": {"HSE06": -0.17, "DD-PBE0": -0.17, "r²SCAN": -0.11, "PBEsol": -0.11}, "principal_values_in_HSE06_MHz": [-0.58, -0.1, -0.04], "axis_of_b_in_HSE06": "-0.29 0.96 0.00", "quadrupole_coupling_eQVzz/h_MHz": {"HSE06": 6.74, "DD-PBE0": 6.72, "r²SCAN": 6.47, "PBEsol": 6.6}, "η_in_HSE06": 0.13}], "agreement_between_methods": {"about": "Each is against HSE06. The overlap is 1 − Σ|s − s′|/Σ(|s| + |s′|) over all atoms, and is 1 where their spins are the same. The counts and the mean are over the shells above that have a principal value of 5 MHz or more in HSE06, and the mean is of the changes' sizes, in the principal value whose axis lies nearest to that of HSE06's largest. DD-PBE0 has nearly HSE06's share of exact exchange in this host, so their agreement is little test.", "DD-PBE0": {"overlap_of_the_atoms'_spins": 1.0, "shells_with_the_same_sign_of_a": "6 of 6", "same_strongest_shell": true, "mean_change_in_the_largest_principal_value_percent": 1}, "r²SCAN": {"overlap_of_the_atoms'_spins": 0.99, "shells_with_the_same_sign_of_a": "6 of 6", "same_strongest_shell": true, "mean_change_in_the_largest_principal_value_percent": 31}, "PBEsol": {"overlap_of_the_atoms'_spins": 0.96, "shells_with_the_same_sign_of_a": "6 of 6", "same_strongest_shell": true, "mean_change_in_the_largest_principal_value_percent": 42}}, "host_crystal": {"space_group": "P4_2/mnm", "primitive_cell_Å": ["0.0000 0.0000 3.2007", "4.7596 0.0000 0.0000", "0.0000 4.7596 0.0000"], "supercell_matrix": [[-2, 2, -1], [2, -1, -2], [-2, -2, 1]], "nearest_image_Å": 12.4}, "run_times": ["a rough start in PBEsol or PBEsol+U, an HSE06 relaxation, and the couplings in HSE06 and then in the three other methods, in VASP (120 atoms): 9,587 s on 16 vCPUs (AMD EPYC)."]}